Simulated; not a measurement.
{"formula": "FrK4F5", "space_group": "C2/m", "property": "relaxed structure and formation energy", "method": {"name": "r²SCAN", "program": "dft", "known_error": "On oxides and halides in our tests, it missed measured formation enthalpies by 0.07 eV per atom and volumes by 1% on average."}, "notes": ["A learned potential took the relaxation's first steps, and DFT finished it. No distortion of lower symmetry was looked for, except any that an order of spins or orbitals brings, so the crystal may be unstable against one.", "The values with spin–orbit coupling rest on a further run, with no atom moved. All the others leave it out.", "The hull is built from a list of measured and predicted phases of these elements, in the same method. Most of those were relaxed by a learned potential and then loosely by DFT, which in a few left the potential's cell as it was.", "A label such as K1 counts that element's sites, in the structure's order.", "The formation energy is relative to bcc Fr (a calculated form, as the solid has never been made), bcc K and F₂ molecules.", "Our list of phases has no other structure of this formula, so none was compared.", "Nearly all the compounds of Fr from which the hull is built are copies of like elements' compounds, so a missing competing phase is likelier than usual.", "Francium has no stable isotope, so this crystal is radioactive.", "The gap of a halide in r²SCAN is typically 25 to 35% too narrow, by our tests.", "With spin–orbit coupling a gap in r²SCAN is usually too narrow, so it needn't be nearer the real one than the gap without."], "values": {"formation_energy_eV_per_atom": -2.866, "energy_above_hull_meV_per_atom": 29, "band_gap_eV": 6.23, "gap_is_direct": false, "least_direct_gap_eV": 6.28, "density_g_per_cm3": 3.78, "volume_Å3_per_atom": 20.86, "magnetic_order": "none", "formation_energy_with_spin_orbit_eV_per_atom": -2.868, "band_gap_with_spin_orbit_eV": 6.04, "least_direct_gap_with_spin_orbit_eV": 6.13, "dimensions_of_bonding": 3, "is_polar": false, "nearest_neighbours_Å": {"K–F": 2.59, "Fr–F": 2.92}, "neighbours": {"Fr": "6 F (2 at 2.92 and 4 at 2.97 Å) [FrF₆ octahedron, angles 82 to 98°]", "K1": "6 F at 2.60 to 2.89 Å [KF₆ octahedron, uneven bonds, angles 84 to 98°]", "K2": "6 F at 2.59 to 2.76 Å [KF₆ octahedron, angles 85 to 96°]", "F1": "6 K at 2.70 Å", "F2": "5 K (1 at 2.59, 2 at 2.74 and 2 at 2.75 Å) and 1 Fr at 2.92 Å", "F3": "4 K (2 at 2.60, 1 at 2.76 and 1 at 2.89 Å) and 2 Fr at 2.97 Å"}, "shortest_distances_of_other_pairs_Å": {"K–K": 3.75, "Fr–K": 3.89, "Fr–Fr": 3.89}, "lowest_mixture_of_other_formulas": [{"formula": "KF", "space_group": "Fm-3m", "share_of_atoms": 0.8, "formation_energy_eV_per_atom": -2.929, "structure_is_from": "the Materials Project"}, {"formula": "FrF", "space_group": "Fm-3m", "share_of_atoms": 0.2, "formation_energy_eV_per_atom": -2.761, "structure_is_by_analogy": true}], "energy_above_that_mixture_meV_per_atom": 29}, "structure": {"cell": {"a": 12.834, "b": 3.895, "c": 9.562, "beta": 119.22}, "sites": [["Fr", "2a", 0, 0, 0], ["K", "4i", 0.2, 0, 0.7882], ["K", "4i", 0.4021, 0, 0.5948], ["F", "2c", 0, 0, 0.5], ["F", "4i", 0.2077, 0, 0.3209], ["F", "4i", 0.3863, 0, 0.1191]], "relaxed_in": "r²SCAN", "before_relaxation": {"source": "a guess, made by putting other elements into another crystal's structure, with its cell estimated from like compounds, by learned potentials and a fit to DFT's volumes", "space_group": "C2/m", "cell": {"a": 12.882, "b": 3.884, "c": 9.58, "beta": 119.4}, "sites": [["Fr", "2a", 0, 0, 0], ["K", "4i", 0.2006, 0, 0.7909], ["K", "4i", 0.4015, 0, 0.5951], ["F", "2c", 0, 0, 0.5], ["F", "4i", 0.2058, 0, 0.3172], ["F", "4i", 0.3889, 0, 0.116]]}}, "notes_on_the_results": {"notes": ["The relaxed crystal is itself among the listed phases, one built by analogy with a form of CsK₄F₅.", "No moments survive from a start with parallel spins.", "The band gap is indirect, from a point near k = (0, 0.55, 0.03) to Γ. The least direct gap lies at Γ. Here k is in the reciprocal axes of the conventional cell."]}, "run_times": {"relaxation_and_ground_state": ["The learned potential PET-MAD, first guess at the structure, which DFT may not use (10 atoms): 14 s on 4 vCPUs (AMD EPYC).", "r²SCAN single point, 3 runs (10 atoms): from 12 s (30 k-points) to 44 s (48 k-points, spin-polarised) on 4 vCPUs (Intel Xeon), summing to 92 s.", "r²SCAN relaxation (10 atoms, 48 k-points, 6 steps): 79 s on 4 vCPUs (Intel Xeon).", "r²SCAN single point with band energies (10 atoms, 48 k-points, bands at 106 k-points): 10 s on 16 vCPUs (Intel Xeon).", "r²SCAN single point with band energies (10 atoms, 48 k-points, bands at 20 k-points): 15 s on 4 vCPUs (Intel Xeon).", "r²SCAN+SOC single point with band energies, 2 runs (10 atoms, 30 k-points): 20 s (bands at 11 k-points) and 3.6 min (with a search for the band edges over many further k-points) on 16 vCPUs (Intel Xeon).", "Together these used 79 vCPU-minutes."]}}